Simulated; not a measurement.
{"formula": "CsSeS", "space_group": "P-1", "property": "Bader charges", "method": {"name": "r²SCAN+rVV10, with Bader's analysis of the density", "program": "our DFT code", "known_error": "In our tests on over 100 crystals, our DFT code's and VASP's mean charges of an element differed by 0.01 e in the median, and by about 0.3 e at most, in perchlorates, where our DFT code's match a calculation with all the electrons."}, "notes": ["A Bader charge is not an oxidation state: in a salt it's usually smaller, and in an alloy it also counts how the atoms share the space.", "Our own script averages the atoms' charges, and gives any maximum of the density on a bond between two like atoms of a non-metal or metalloid to those atoms."], "caution": "The crystal's structure or ground state is in some doubt; see the notes after the results.", "structure": {"cell": {"a": 4.704, "b": 6.181, "c": 7.709, "alpha": 75.32, "beta": 86.18, "gamma": 76.79}, "sites": [["Cs", "2i", 0.087, 0.3105, 0.2925], ["Se", "2i", 0.3175, 0.0642, 0.8796], ["S", "2i", 0.4665, 0.7306, 0.341]], "relaxed_in": "r²SCAN+rVV10", "starting_structure": "a calculated one from the Alexandria database"}, "values": {"mean_charges_e": {"Cs": 0.8, "Se": -0.1, "S": -0.71}, "mean_basin_volumes_Å3": {"Cs": 38.6, "Se": 31.7, "S": 33.0}}, "ground_state": {"method": "r²SCAN+rVV10", "program": "our DFT code", "energy_above_hull_meV_per_atom": 49, "magnetic_order": "none"}, "notes_on_the_results": {"notes": ["The basins leave out 2% of the cell, where the density is under 0.001 electrons per bohr³.", "The remaining notes are on the crystal's structure and ground state.", "At its size, the gap in r²SCAN+rVV10 is typically 20 to 40% too narrow, by our tests, and can be under half the real one."]}, "run_times": {"this_property": ["Our DFT code, r²SCAN+rVV10 single point with Bader charges (6 atoms, 192 k-points): 7 s on 16 vCPUs (Intel Xeon)."]}}